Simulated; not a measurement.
{"formula": "CuScSnSe2S", "space_group": "Cmcm", "property": "effective masses", "method": {"name": "r²SCAN without spin–orbit coupling or phonons, as the bare bands' conductivity masses, averaged over each edge's carriers at 300 K", "program": "The DFT code and BoltzTraP2 26.3.1", "known_error": "In our tests against HSE06 with spin–orbit coupling, r²SCAN's mean masses were 8% off for the electrons of 12 semiconductors and 13% off for the holes of nine, which were mostly too light."}, "notes": ["A carrier's mass is the harmonic mean over directions.", "The distance to the next band is the least at one k-point, among the states within 0.1 eV of the edge.", "Spin–orbit coupling on its heavy atoms can change the masses markedly.", "Coordinates of k are in the reciprocal axes of the conventional cell.", "The remaining notes are on the crystal's structure and ground state.", "r²SCAN puts Cu's and Ag's filled d levels too high, so such a compound's gap is typically 0.6 to 1.1 eV too narrow, and can close."], "structure": {"cell": {"a": 3.887, "b": 13.186, "c": 9.775}, "sites": [["Cu", "4c", 0, 0.4755, 0.25], ["Sc", "4a", 0, 0, 0], ["Sn", "4c", 0, 0.7403, 0.25], ["Se", "8f", 0, 0.3604, 0.0574], ["S", "4c", 0, 0.0724, 0.25]], "relaxed_in": "r²SCAN", "starting_structure": "a calculated one from the Open Quantum Materials Database"}, "values": {"electron_mass_mₑ": 0.71, "electron_masses_by_direction_mₑ": {"along a": 0.53, "along b": 0.58, "along c": 1.6}, "electron_density_of_states_mass_mₑ": 2.1, "effective_density_of_conduction_states_at_300_K_per_cm3": 7.7e+19, "conduction_bottom_at": "zone-boundary point k = (0.5, 0.5, 0)", "distance_to_the_next_conduction_band_eV": 0.1, "hole_mass_mₑ": 0.66, "hole_masses_by_direction_mₑ": {"along b": 0.44, "along a": 0.72, "along c": 1.2}, "hole_density_of_states_mass_mₑ": 0.62, "effective_density_of_valence_states_at_300_K_per_cm3": 1.2e+19, "valence_top_at": "Γ", "distance_to_the_next_valence_band_eV": 0.19}, "ground_state": {"method": "r²SCAN", "program": "dft", "energy_above_hull_meV_per_atom": 61, "magnetic_order": "none"}, "run_times": {"this_property": ["r²SCAN single point with band energies (12 atoms, 48 k-points, bands at 66 k-points): 23 s on 4 vCPUs (AMD EPYC).", "r²SCAN single point with band energies, 5 runs (12 atoms, 48 k-points): from 15 s (bands at 260 k-points) to 21 s (bands at 320 k-points) on 16 vCPUs (AMD EPYC), summing to 83 s.", "BoltzTraP2, band interpolation and Boltzmann transport (12 atoms, 7 bands, 831 irreducible k-points): 38 s on 4 vCPUs (AMD EPYC).", "Together these used 26 vCPU-minutes."]}}